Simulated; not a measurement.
{"formula": "C12H12CoN8", "space_group": "P2_1/c", "property": "orbital make-up of the electronic states", "method": {"name": "r²SCAN+rVV10, with Löwdin's projections of the states", "program": "our DFT code", "known_error": "In our tests on 61 crystals, our DFT code and VASP agreed within 0.05 eV on a centre and 1 point on a share nine times in ten, but another choice of orbitals often changes a share by 10 to 60% of itself, and typically moves a centre by 0.1 eV, or by 0.3 for an early metal's d and 0.7 for a metal's p."}, "notes": ["Our DFT code projects the states on free atoms' orbitals, made orthogonal by Löwdin's method, and our own script averages over energy, so counts and shares are approximate.", "A shell's centre is the mean energy of the middle 80% of its filled states, over all its element's atoms, and its marks are the means around their 10% and 90% points. Its count includes its share of the bonds, so a formally empty shell has one too.", "Energies are from the valence-band top, and states are counted down to −12 eV. A shell may have gaps between its marks, so its centre is a mean and needn't be a level. Weight in a distant band can pull a mark far out, and the centre too.", "The shares of the highest filled and the lowest empty state are means over any states that are degenerate with them. Those within 0.3 eV can differ, since a flatter band nearby can outweigh that state.", "The rest of the states lies in shells that aren't named, such as most elements' outer s, or in no orbital, as between the atoms. Most metals' empty p shells aren't projected on, so their neighbours' counts and shares take in part of that weight.", "The remaining notes are on the crystal's structure and ground state.", "r²SCAN makes azides too stable beside N₂. So an azide can seem stable though the real one would release energy by giving off N₂.", "Without a U, the gap in r²SCAN+rVV10 of a compound with moments on an open d shell can be several times too narrow.", "r²SCAN+rVV10 can choose the wrong magnetic order, or give one to a crystal that really has none."], "caution": "Some of these results are doubtful; see the notes after them.", "structure": {"cell": {"a": 11.392, "b": 5.379, "c": 10.294, "beta": 108.43}, "sites": [["Co", "2a", 0, 0, 0], ["C", "4e", 0.2596, 0.171, 0.1946], ["C", "4e", 0.291, 0.1755, 0.8093], ["C", "4e", 0.325, 0.5505, 0.7007], ["C", "4e", 0.385, 0.2583, 0.4272], ["C", "4e", 0.4191, 0.6146, 0.8188], ["C", "4e", 0.4509, 0.0357, 0.4365], ["N", "4e", 0.0507, 0.7234, 0.675], ["N", "4e", 0.073, 0.7327, 0.7938], ["N", "4e", 0.0994, 0.7452, 0.4136], ["N", "4e", 0.1622, 0.2366, 0.0747], ["H", "4e", 0.1318, 0.0864, 0.5802], ["H", "4e", 0.1912, 0.2307, -0.0093], ["H", "4e", 0.2441, -0.0008, 0.8052], ["H", "4e", 0.301, 0.6738, 0.6127], ["H", "4e", 0.4074, 0.114, 0.0128], ["H", "4e", 0.4678, 0.7869, 0.8175]], "relaxed_in": "r²SCAN+rVV10", "starting_structure": "a measured one from the Crystallography Open Database"}, "values": {"filled_shells": {"Co 3d": {"electrons_per_atom": 7.3, "centre_eV": -2.11, "lower_mark_eV": -5.3, "upper_mark_eV": -0.3}, "C 2p": {"electrons_per_atom": 2.8, "centre_eV": -5.61, "lower_mark_eV": -10.1, "upper_mark_eV": -2.0}, "N 2p": {"electrons_per_atom": 3.5, "centre_eV": -5.91, "lower_mark_eV": -8.9, "upper_mark_eV": -1.4}, "H 1s": {"electrons_per_atom": 0.6, "centre_eV": -7.08, "lower_mark_eV": -10.5, "upper_mark_eV": -4.1}}, "shares_within_0.3_eV_of_the_valence_band_top_percent": {"Co 3d": 61, "N 2p": 30, "C 2p": 6, "the rest": 2}, "shares_within_0.3_eV_of_the_conduction_band_bottom_percent": {"Co 3d": 86, "N 2p": 12, "the rest": 2}, "shares_of_the_highest_filled_state_percent": {"Co 3d": 57, "N 2p": 37, "C 2p": 2, "the rest": 3}, "shares_of_the_lowest_empty_state_percent": {"Co 3d": 87, "N 2p": 11, "the rest": 2}}, "ground_state": {"method": "r²SCAN+rVV10", "program": "our DFT code", "energy_above_hull_meV_per_atom": 241, "magnetic_order": "antiferromagnetic"}, "notes_on_the_results": {"notes": ["What a shell has below the lowest energy that is counted, as in the 2s bands of N, O and F, is left out, so its count can be short. That limit may run through a band here, so the marks and centres of C 2p and H 1s may depend on it.", "The remaining notes are on the crystal's structure and ground state.", "Its volume ends 6% smaller than in the measured structure from which it began.", "Against the structure on which the magnetic orders were first compared, the lowest one's relaxation strains the crystal by up to 1.3% and shifts atoms by up to 0.09 Å."]}, "run_times": {"this_property": ["Our DFT code, r²SCAN+rVV10 single point with density of states (132 atoms, 45 k-points, 198-point k-mesh for the density of states, spin-polarised): 16 min on 16 vCPUs (AMD EPYC)."]}}